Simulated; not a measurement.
{"formula": "BaSrO2", "space_group": "R-3m", "property": "point defect", "of": {"defect": "F on O's site"}, "method": {"name": "r²SCAN supercell at one k-point, searched from several starting structures in PBEsol, relaxed in VASP, given its energies by single points in our DFT code, corrected for its size, and set against HSE06's band edges", "program": "VASP 6.6.1 for the supercells' structures, with our DFT code for their energies, our DFT code for the band edges and the permittivity, and pydefect 0.10.1 for the correction", "known_error": "Twenty donors' levels were 0.15 eV from measured ones on average, but the seven deeper than 0.1 eV were 0.4 off and the worst 1.4; formation energies were 0.5 eV off for Schottky and Frenkel pairs, nearly all in halides, and a like calculation of neutral oxygen vacancies was 0.8 eV off. All those tests but the oxygen vacancies' had VASP's energies for the supercells, and not our DFT code's. The cells weren't relaxed again in our DFT code, which would usually change the energies only slightly."}, "notes": ["Charges from +1 to −1 were calculated, in a supercell of 48 atoms whose images lie 10.0 Å apart. There, at one mean-value k-point, away from Γ, VASP relaxed ten defect structures with PBEsol, and then, with r²SCAN, the best at each charge that the defect held. A relaxation stops, often at its first step in the second functional, once it is predicted to gain under 4 meV more in the first or 8 meV in the second, and that gain is counted. One that runs out of steps may have up to 50 meV left. The size correction (after Kumagai and Oba) uses a static permittivity of 28 to 29 by axis.", "The remaining notes are on the crystal's structure and ground state.", "The gap in r²SCAN is typically 20 to 30% too narrow, by our tests."], "caution": "Some of these results are doubtful; see the notes after them.", "structure": {"cell": {"a": 3.775, "c": 18.621}, "sites": [["Ba", "3a", 0, 0, 0], ["Sr", "3b", 0, 0, 0.5], ["O", "6c", 0, 0, 0.2448]], "relaxed_in": "r²SCAN", "starting_structure": "a calculated one from the Materials Project"}, "values": {"host_band_gap_eV": 4.0, "stable_charges": [1, 0], "further_charges_may_be_stable": true, "transition_levels": [{"charges": "+1/0", "above_valence_band_eV": 3.99, "below_conduction_band_eV": 0.01, "kind": "shallow donor"}], "formation_energy_with_fermi_level_at_valence_band_top_eV": {"+1": -3.35, "0": 0.64}, "formation_energy_with_fermi_level_in_mid_gap_eV": -1.35, "growth_for_these_energies": {"favours_the_defect": "most", "chemical_potentials_from_elements_at_0_K_eV": {"F": -6.25, "O": -5.46}, "in_equilibrium_with": ["the phases into which the crystal would decompose, in its place", "solid BaO from the Materials Project", "solid BaF₂ from the Materials Project", "solid Ba₂O from our own calculations"]}}, "ground_state": {"method": "r²SCAN", "program": "our DFT code", "energy_above_hull_meV_per_atom": 23, "magnetic_order": "none"}, "notes_on_the_results": {"notes": ["Aligned by the mean electrostatic potential, HSE06's valence-band top lies 0.74 eV below r²SCAN's, and its conduction-band bottom 0.32 eV above r²SCAN's, whose gap is 2.94 eV with the supercell's settings. Unless it is said below, a deep level stays put while those edges move, so its depth changes by that edge's shift.", "The formation energies and levels are from single points in our DFT code with r²SCAN, at the same k-point, on the structures that VASP relaxed: the perfect cell's and the defect's at a charge of +1. The elements' energies are our DFT code's too, as the chemical potentials are. The structures, the spins, the orbitals that decide which states count and the band masses are VASP's. So are r²SCAN's own gap and band edges above.", "The level (+1/0) is shallow: no deeper state of its electron was found by a search that began in PBEsol, and a hydrogen-like model with a calculated band mass of 0.5 free-electron masses binds it by under 0.01 eV.", "At a charge of +1, it has 3 Sr at 2.69 Å and 3 Ba at 2.86 Å, where O had 3 Sr at 2.62 Å and 3 Ba at 2.73 Å.", "These energies put the crystal 23 meV per atom above its competing phases of other formulas, which is within the functional's error, so it is taken as level with them, which narrows the chemical potentials' range or fixes them.", "At a charge of −1 the extra electrons spread widely from each of the search's usual starting structures that settled in PBEsol, whose conduction band lies too low. So four distorted starting structures were relaxed again at a k-point where that band lies 0.52 eV higher. None gave a settled structure with those electrons localised in the gap. A DX centre isn't ruled out.", "F₂ and O₂ are taken as no richer than at 1000 K and 1 bar, and all else is at 0 K. With the Fermi level less than 3.35 eV above the valence-band top its energy is below zero, so it would form until it had pushed the Fermi level back.", "Only the nearest neighbours are listed, so longer bonds may be left out. HSE06 often makes so wide a gap too narrow, by a few tenths of an eV or, in the widest, by over 2 eV, so levels may lie further from one edge or both than is given, and one just inside the true gap may be missed. The edges' error also passes into the formation energies of charged states, and of those with a shallow or localised carrier.", "The remaining notes are on the crystal's structure and ground state.", "Learned potentials relaxed some other structures of this formula and put them higher, and DFT didn't calculate them, so one may still be lower."]}, "run_times": {"this_property": ["Our DFT code, r²SCAN single point, 3 runs: from 3 s (4 atoms, 108 k-points) to 35 s (48 atoms, 1 k-point) on 4 vCPUs (Intel Xeon), summing to 51 s.", "Our DFT code, HSE06 single point (4 atoms, 64 k-points): 4 s on 16 vCPUs (AMD EPYC).", "Our DFT code, r²SCAN single point with band energies (4 atoms, 256 k-points, bands at 4 k-points): 4 s on 4 vCPUs (AMD EPYC 9R45).", "Our DFT code, r²SCAN DFPT Γ-point phonons, permittivity and Born charges with their ground state (4 atoms, 108 k-points, further k-points of its own for the field's response): 30 s on 4 vCPUs (Intel Xeon Platinum 8259CL).", "pydefect, finite-size charge corrections, 9 runs: 2 to 3 s each on 4 vCPUs (AMD EPYC), summing to 19 s.", "Its runs, timed or not, include those on the perfect crystal, and any on an element, but not those behind its hull of competing phases."]}}